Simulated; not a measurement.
{"formula": "C14H6Br4F4I2N6", "space_group": "P-1", "property": "Bader charges", "method": {"name": "r²SCAN+rVV10, with Bader's analysis of the density", "program": "our DFT code", "known_error": "In our tests on over 100 crystals, our DFT code's and VASP's mean charges of an element differed by 0.01 e in the median, and by about 0.3 e at most, in perchlorates, where our DFT code's match a calculation with all the electrons."}, "notes": ["Sites are numbered by element in the order of the structure's list, and are given only where an element's atoms differ by 0.05 e or more.", "A Bader charge is not an oxidation state: in a salt it's usually smaller, and in an alloy it also counts how the atoms share the space.", "Our own script averages the atoms' charges, and gives any maximum of the density on a bond between two like atoms of a non-metal or metalloid to those atoms.", "The values leave out spin–orbit coupling.", "The remaining notes are on the crystal's structure and ground state.", "In a crystal of molecules, the gap in r²SCAN+rVV10 was typically 35 to 45% narrower than by G₀W₀ in our tests."], "values": {"mean_charges_e": {"C": 0.57, "H": 0.36, "N": -1.3, "I": 0.3, "Br": -0.05, "F": -0.69}, "charges_of_unlike_sites_e": {"C1": 0.61, "C2": 0.53, "C3": 0.62, "C4": 0.63, "C5": 1.19, "C6": -0.15, "C7": 0.61, "H1": 0.46, "H2": 0.11, "H3": 0.5}, "mean_basin_volumes_Å3": {"C": 8.6, "H": 4.2, "N": 15.4, "I": 42.1, "Br": 34.7, "F": 15.1}}, "structure": {"cell": {"a": 5.589, "b": 9.657, "c": 10.264, "alpha": 100.32, "beta": 103.22, "gamma": 94.06}, "sites": [["C", "2i", 0.0658, 0.1393, 0.4991], ["C", "2i", 0.0717, 0.2412, 0.0126], ["C", "2i", 0.079, 0.4191, 0.1895], ["C", "2i", 0.1556, 0.7287, 0.0564], ["C", "2i", 0.1577, 0.5489, 0.876], ["C", "2i", 0.1692, 0.9226, 0.5741], ["C", "2i", 0.2317, 0.0634, 0.5712], ["H", "2i", 0.2036, 0.3948, 0.7227], ["H", "2i", 0.2481, 0.7885, 0.1574], ["H", "2i", 0.4369, 0.4235, 0.8758], ["N", "2i", 0.1884, 0.3167, 0.135], ["N", "2i", 0.2672, 0.6245, 0.0013], ["N", "2i", 0.274, 0.4466, 0.8197], ["I", "2i", 0.4155, 0.8126, 0.6901], ["Br", "2i", 0.227, 0.0944, 0.9285], ["Br", "2i", 0.2488, 0.5349, 0.3599], ["F", "2i", 0.1392, 0.2748, 0.5019], ["F", "2i", 0.4553, 0.1305, 0.6388]], "relaxed_in": "r²SCAN+rVV10", "starting_structure": "a measured one from the Crystallography Open Database"}, "ground_state": {"method": "r²SCAN+rVV10", "program": "our DFT code", "energy_above_hull_meV_per_atom": 291, "magnetic_order": "none"}, "run_times": {"this_property": ["Our DFT code, r²SCAN+rVV10 single point with Bader charges (36 atoms, 84 k-points): 34 s on 16 vCPUs (Intel Xeon)."]}}